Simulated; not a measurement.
{"formula": "LaPS4", "space_group": "P2_1/c", "property": "Bader charges", "method": {"name": "r²SCAN+rVV10, with Bader's analysis of the density", "program": "our DFT code", "known_error": "In our tests on over 100 crystals, our DFT code's and VASP's mean charges of an element differed by 0.01 e in the median, and by about 0.3 e at most, in perchlorates, where our DFT code's match a calculation with all the electrons."}, "notes": ["A Bader charge is not an oxidation state: in a salt it's usually smaller, and in an alloy it also counts how the atoms share the space.", "Our own script averages the atoms' charges, and gives any maximum of the density on a bond between two like atoms of a non-metal or metalloid to those atoms.", "The remaining notes are on the crystal's structure and ground state.", "The gap in r²SCAN+rVV10 is typically 20 to 30% too narrow, by our tests."], "caution": "The crystal's structure or ground state is in some doubt; see the notes after the results.", "structure": {"cell": {"a": 8.713, "b": 6.448, "c": 13.427, "beta": 124.96}, "sites": [["La", "4e", 0.074, 0.2166, 0.1657], ["P", "4e", 0.212, 0.2377, 0.4657], ["S", "4e", 0.068, 0.751, 0.5951], ["S", "4e", 0.2487, 0.5249, 0.8962], ["S", "4e", 0.2548, 0.0232, 0.8837], ["S", "4e", 0.3857, 0.2484, 0.1473]], "relaxed_in": "r²SCAN+rVV10", "starting_structure": "a guess, made by putting other elements into another crystal's structure, and relaxing or resizing it with learned potentials"}, "values": {"mean_charges_e": {"La": 1.96, "P": 1.62, "S": -0.9}, "mean_basin_volumes_Å3": {"La": 21.1, "P": 9.8, "S": 30.3}}, "ground_state": {"method": "r²SCAN+rVV10", "program": "our DFT code", "energy_above_hull_meV_per_atom": 51, "magnetic_order": "none"}, "notes_on_the_results": {"notes": ["The remaining notes are on the crystal's structure and ground state.", "The crystal lies 51 meV per atom above another structure of this formula, one from the Materials Project in space group I4_1/acd."]}, "run_times": {"this_property": ["Our DFT code, r²SCAN+rVV10 single point with Bader charges (24 atoms, 72 k-points): 23 s on 16 vCPUs (AMD EPYC)."]}}